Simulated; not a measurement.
{"formula": "Co2CrAl", "space_group": "Fm-3m", "property": "plasma frequency and Fermi velocity", "method": {"name": "r²SCAN", "program": "The DFT code and BoltzTraP2 26.3.1", "known_error": "In our tests on 28 metals, its plasma frequencies missed the measured ones by 13% in the median and were mostly too high, most of all in the magnets Fe and FeSn, at 1.7 and 2.6 times the measured."}, "notes": ["BoltzTraP2 interpolated the bands from 145 irreducible k-points. The sums over the Fermi surface are at 300 K, without spin–orbit coupling. The plasma frequency is Drude's, unscreened. All electrons are taken to have one mean free path λ, which isn't calculated. Correlations that make electrons heavier are left out.", "These are the figures of the magnetic order that is given, and can change much with that order.", "The remaining notes are on the crystal's structure and ground state.", "r²SCAN puts the magnetic metals Cr, Fe and Co too low in energy beside many of their compounds, so one that has been made can seem unstable, most of all where that element is among its competing phases.", "r²SCAN can give a metal moments that are too large, or that the real one lacks, and can choose the wrong order."], "structure": {"cell": {"a": 5.665}, "sites": [["Co", "8c", 0.25, 0.25, 0.25], ["Cr", "4a", 0, 0, 0], ["Al", "4b", 0.5, 0.5, 0.5]], "relaxed_in": "r²SCAN", "starting_structure": "a calculated one from the Materials Project"}, "values": {"plasma_frequency_eV": 2.87, "rms_fermi_velocity_1e5_m_per_s": 2.63, "resistivity_times_mean_free_path_1e-16_ohm_m2": 16.8, "spin_polarisation_of_current_percent": 100}, "ground_state": {"method": "r²SCAN", "program": "dft", "energy_above_hull_meV_per_atom": 73, "magnetic_order": "ferromagnetic"}, "notes_on_the_results": {"notes": ["The mean plasma frequency is 2.87 eV for the majority spin and 0.09 eV for the minority spin, which add in squares. In these sums the two spins have 0.51 and 0.00 states per eV and atom. With one relaxation time, the current's spin polarisation is 100%, in favour of the majority spin."]}, "run_times": {"this_property": ["r²SCAN single point with band energies, 3 runs (4 atoms, 6,912 k-points, spin-polarised): from 86 s (bands at 320 k-points) to 96 s (bands at 145 k-points) on 4 vCPUs (Intel Xeon), summing to 4.5 min.", "BoltzTraP2, band interpolation and Boltzmann transport, 2 runs (4 atoms, 9 bands): 7 s (72 irreducible k-points) and 7 s (145 irreducible k-points) on 4 vCPUs (AMD EPYC).", "Together these used 19 vCPU-minutes."]}}